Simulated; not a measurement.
{"material": "amorphous Zr₈₃Ga₁₇ oxide", "family": "optical oxide films and glasses", "design": {"base": "Zr", "second": "Ga", "second_percent": 17, "third": null, "third_percent": 0, "fourth": null, "fourth_percent": 0}, "nominal_atomic_percent": {"Ga": 5.83, "O": 65.69, "Zr": 28.47}, "method": "One cell of this glass, which learned potentials quenched from the melt and DFT then relaxed. One cell's values scatter about the glass's. Springs kept the hot anions from pairing. So fast a quench leaves more disorder than a real glass has, and the composition may really crystallise or unmix. VASP then calculated the cells in r²SCAN+rVV10 at one k-point, without spin. A cell counts as relaxed if no force is over 0.15 eV/Å. A learned potential proposes how the ions follow a strain or a field, and directions in which it slides are pinned. That can leave one cell's modulus a fifth too high. The moduli are Voigt's averages, an upper bound. Neighbours are counted within 1.32 times the cation's usual distance to its three nearest anions, and their means are over the cations. The mean bond length averages each kind of bond's median. The formation energy is from the elements' crystals and molecules, whose runs had their own cutoff and k-meshes, with no correction. The electrons' responses are plain r²SCAN's. The spectrum is of independent electrons on a finer mesh, with the empty bands raised by HSE06's shift. Tauc's line is fitted where α is 30,000 to 200,000 per cm, and no gap is given where it ends well below the cells' lowest transitions. The index is at 633 nm, from ε∞ in a finite field, with that spectrum's dispersion.", "check_against_measurements": {"summary": "Against measurements on dense films and bulk glasses of oxides and oxynitrides, this method's mean error, and its root-mean-square error in a change, were: density 1% low and 5% (45 cases); Young's modulus 18% low and 21% (29 cases); index 1% high and 3% (34 cases); dielectric constant κ 3% low and 37% (76 cases); Tauc gap 13% low and 23% (31 cases, and 1 with no value). Over amorphous materials of all sorts, they were 1% high and 2% for 50 bond lengths, and 1% high and 13% for 53 coordination numbers. No formation energy or thermal conductivity was compared.", "properties": {"density": {"bar": "met", "least_change_taken_as_resolved": "12%"}, "Young's modulus": {"bar": "missed, with an error in a change of 21% (23% among films), against a bar of 11% and 64% for predicting no change", "least_change_taken_as_resolved": "26%"}, "refractive index": {"bar": "missed, with an error in a change of 4.1% among films, against a bar of 3.5% and 19% for predicting no change", "least_change_taken_as_resolved": "7%"}, "dielectric constant κ": {"bar": "missed, with an error in a change of 37% (45% among films), against a bar of 15% and 90% for predicting no change", "least_change_taken_as_resolved": "57%"}, "Tauc gap": {"bar": "missed, with an error in a change of 23%, against a bar of 9% and 39% for predicting no change", "least_change_taken_as_resolved": "26%"}, "mean bond length": {"bar": "missed, with an error in a change of 2.7% among films, against a bar of 2% and 22% for predicting no change", "least_change_taken_as_resolved": "4%"}, "mean coordination number": {"bar": "missed, with an error in a change of 13% (15% among films), against a bar of 10% and 69% for predicting no change", "least_change_taken_as_resolved": "17%"}}}, "known_limit": "In the comparison with measurements, five of nine films with much La or Zr had a calculated κ of 1.6 to 1.8 times the measured one, though two of LaLuO₃ had a third too little. So a rise in κ that comes from adding either may not be real.", "atoms_in_the_cell": {"Ga": 6, "O": 67, "Zr": 29}, "density_g_per_cm3": 5.555, "youngs_modulus_gpa": 127.553, "mean_coordination": 6.171, "mean_bond_length_angstrom": 2.11, "formation_energy_ev_per_atom": -3.405, "bulk_modulus_gpa": 118.399, "shear_modulus_gpa": 48.299, "failures": [], "structure_from_the_learned_potential": {"cubic_cell_side_angstrom": 10.764, "positions_angstrom": {"Ga": [[4.882, 4.187, 7.174], [9.083, 3.743, 2.727], [3.435, 1.473, 5.062], [4.001, 10.342, 10.375], [10.153, 9.045, 0.52], [6.028, 5.077, 9.574]], "O": [[6.734, 0.442, 2.757], [5.44, 5.839, 7.878], [6.018, 2.993, 3.25], [0.459, 7.12, 8.906], [8.799, 1.958, 3.119], [3.33, 9.136, 2.106], [8.837, 8.437, 7.733], [3.531, 1.238, 6.853], [4.842, 0.628, 8.998], [4.357, 6.141, 10.207], [7.766, 5.0, 2.837], [0.765, 8.482, 6.606], [6.409, 5.973, 4.812], [3.905, 4.035, 2.179], [1.361, 3.354, 1.19], [8.381, 2.733, 5.537], [2.661, 6.92, 7.632], [3.978, 3.094, 10.403], [0.077, 10.26, 4.525], [3.097, 8.428, 4.63], [10.213, 4.766, 8.652], [1.517, 0.232, 8.186], [8.728, 9.944, 1.456], [6.256, 4.648, 0.63], [8.153, 0.109, 9.77], [0.82, 10.723, 1.885], [9.822, 0.369, 6.902], [4.118, 1.33, 1.808], [0.548, 7.608, 4.056], [8.842, 2.455, 8.489], [3.362, 8.583, 10.05], [1.471, 4.945, 10.111], [3.134, 3.891, 7.856], [8.821, 5.648, 6.52], [6.764, 1.84, 0.16], [5.927, 8.826, 3.441], [10.18, 4.849, 3.744], [10.073, 5.569, 0.967], [6.654, 0.911, 6.954], [0.884, 5.265, 6.245], [8.486, 7.399, 2.634], [8.87, 3.38, 0.928], [8.277, 10.76, 4.785], [5.068, 0.474, 4.871], [7.777, 5.755, 9.641], [5.49, 3.39, 5.652], [6.412, 7.482, 0.733], [2.474, 6.475, 1.382], [1.957, 5.548, 3.784], [3.871, 5.901, 5.459], [0.102, 9.725, 9.757], [5.405, 9.827, 0.74], [0.668, 2.222, 3.583], [4.725, 6.477, 2.873], [8.393, 8.178, 4.975], [3.444, 9.316, 7.69], [3.105, 3.194, 4.592], [5.997, 8.924, 8.881], [2.603, 0.779, 10.585], [6.047, 3.453, 8.56], [5.444, 8.504, 6.446], [8.852, 7.874, 10.517], [10.222, 1.536, 0.064], [0.163, 2.772, 6.088], [2.727, 0.402, 3.704], [0.913, 2.577, 9.002], [0.518, 8.252, 1.668]], "Zr": [[8.476, 1.258, 1.045], [1.956, 6.971, 5.444], [4.737, 10.483, 2.834], [7.139, 9.138, 10.426], [10.45, 0.803, 8.853], [4.717, 4.565, 3.996], [4.318, 7.559, 1.215], [1.194, 3.896, 4.622], [1.476, 9.38, 3.264], [4.513, 7.593, 8.395], [9.684, 9.272, 6.144], [9.255, 6.754, 8.625], [5.406, 2.874, 1.259], [8.332, 6.19, 4.478], [5.029, 7.506, 4.778], [6.962, 1.655, 8.781], [9.411, 3.767, 6.996], [1.586, 8.884, 8.471], [7.915, 6.07, 1.043], [10.012, 1.322, 4.835], [3.069, 4.714, 0.462], [4.996, 10.448, 7.044], [2.845, 1.884, 8.765], [1.537, 5.311, 8.182], [10.6, 3.671, 10.557], [1.986, 1.484, 1.819], [6.829, 1.713, 4.672], [7.854, 9.349, 3.307], [0.644, 6.352, 2.327]]}}, "structure_relaxed_by_dft": {"cubic_cell_side_angstrom": 10.733, "positions_angstrom": {"Ga": [[4.86, 4.24, 7.098], [9.028, 3.72, 2.759], [3.4, 1.429, 5.042], [4.005, 10.328, 10.334], [10.176, 9.071, 0.551], [6.002, 5.061, 9.546]], "O": [[6.722, 0.436, 2.72], [5.456, 5.86, 7.848], [6.015, 2.966, 3.205], [0.477, 7.115, 8.865], [8.757, 1.929, 3.141], [3.32, 9.104, 2.093], [8.767, 8.433, 7.75], [3.548, 1.248, 6.835], [4.851, 0.664, 8.969], [4.335, 6.121, 10.169], [7.719, 4.994, 2.861], [0.742, 8.474, 6.573], [6.41, 5.943, 4.841], [3.876, 3.988, 2.172], [1.344, 3.367, 1.209], [8.373, 2.769, 5.53], [2.665, 6.919, 7.58], [3.961, 3.092, 10.349], [0.025, 10.194, 4.477], [3.082, 8.361, 4.617], [10.187, 4.771, 8.648], [1.502, 0.263, 8.115], [8.705, 9.917, 1.45], [6.221, 4.625, 0.64], [8.161, 0.138, 9.737], [0.781, 10.636, 1.84], [9.775, 0.381, 6.888], [4.071, 1.301, 1.761], [0.521, 7.544, 4.06], [8.847, 2.492, 8.475], [3.356, 8.553, 10.033], [1.449, 4.956, 10.108], [3.129, 3.911, 7.826], [8.833, 5.674, 6.519], [6.751, 1.839, 0.141], [5.897, 8.785, 3.413], [10.15, 4.825, 3.759], [10.025, 5.54, 0.964], [6.658, 0.932, 6.915], [0.87, 5.2, 6.248], [8.472, 7.38, 2.639], [8.805, 3.368, 0.952], [8.222, 10.73, 4.798], [5.048, 0.447, 4.848], [7.769, 5.716, 9.633], [5.497, 3.357, 5.62], [6.397, 7.463, 0.701], [2.479, 6.457, 1.39], [1.961, 5.511, 3.784], [3.88, 5.823, 5.465], [0.117, 9.721, 9.722], [5.409, 9.802, 0.732], [0.658, 2.189, 3.548], [4.725, 6.428, 2.872], [8.332, 8.166, 4.978], [3.448, 9.333, 7.701], [3.112, 3.157, 4.566], [5.979, 8.943, 8.843], [2.568, 0.776, 10.521], [6.021, 3.456, 8.503], [5.4, 8.475, 6.424], [8.857, 7.864, 10.502], [10.221, 1.547, 0.098], [0.198, 2.714, 6.063], [2.695, 0.376, 3.67], [0.914, 2.601, 8.976], [0.526, 8.189, 1.683]], "Zr": [[8.442, 1.259, 1.056], [1.939, 6.928, 5.443], [4.731, 10.448, 2.812], [7.158, 9.121, 10.377], [10.423, 0.834, 8.829], [4.732, 4.525, 3.956], [4.308, 7.536, 1.208], [1.209, 3.848, 4.602], [1.46, 9.315, 3.264], [4.503, 7.593, 8.379], [9.609, 9.25, 6.155], [9.232, 6.745, 8.632], [5.37, 2.833, 1.232], [8.332, 6.181, 4.487], [5.032, 7.451, 4.766], [6.961, 1.686, 8.74], [9.446, 3.789, 6.961], [1.583, 8.892, 8.425], [7.878, 6.041, 1.055], [9.98, 1.299, 4.829], [3.053, 4.696, 0.469], [5.013, 10.424, 7.024], [2.847, 1.897, 8.713], [1.541, 5.309, 8.184], [10.541, 3.68, 10.535], [1.93, 1.459, 1.772], [6.811, 1.728, 4.686], [7.829, 9.322, 3.293], [0.639, 6.297, 2.33]]}}, "run_times": ["melt and quench on the learned potential PET-MAD-S 1.6 (with VASP's single points, to correct its pressure), 6 runs (99 to 102 atoms): 6,680 to 15,645 s each on 4 vCPUs (AMD EPYC).", "r²SCAN+rVV10 relaxation in VASP, 6 runs (99 to 102 atoms): 601 to 1,948 s each on 16 vCPUs (AMD EPYC, Intel Xeon).", "r²SCAN response to a field in VASP, 4 runs (99 to 102 atoms): 1,029 to 4,419 s each on 16 vCPUs (AMD EPYC, Intel Xeon).", "r²SCAN+rVV10 force constants in VASP, 4 runs (99 to 102 atoms): 896 to 1,665 s each on 16 vCPUs (AMD EPYC, Intel Xeon).", "r²SCAN+rVV10 elastic constants in VASP, 6 runs (99 to 102 atoms): 1,460 to 1,878 s each on 16 vCPUs (AMD EPYC, Intel Xeon).", "HSE06 levels in VASP, 4 runs (99 to 102 atoms): 299 to 469 s each on 16 vCPUs (AMD EPYC).", "r²SCAN optical spectrum in VASP, 4 runs (99 to 102 atoms): 683 to 1,044 s each on 16 vCPUs (AMD EPYC, Intel Xeon)."]}